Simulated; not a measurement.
{"formula": "Ti3VC2Sb2", "space_group": "P3m1", "property": "orbital make-up of the electronic states", "method": {"name": "r²SCAN, with Löwdin's projections of the states", "program": "our DFT code", "known_error": "In our tests on 61 crystals, our DFT code and VASP agreed within 0.05 eV on a centre and 1 point on a share nine times in ten, but another choice of orbitals often changes a share by 10 to 60% of itself, and typically moves a centre by 0.1 eV, or by 0.3 for an early metal's d and 0.7 for a metal's p."}, "notes": ["Our DFT code projects the states on free atoms' orbitals, made orthogonal by Löwdin's method, and our own script averages over energy, so counts and shares are approximate.", "A shell's centre is the mean energy of the middle 80% of its filled states, over all its element's atoms, and its marks are the means around their 10% and 90% points. Its count includes its share of the bonds, so a formally empty shell has one too.", "Energies are from the Fermi level, and states are counted down to −17 eV. A shell may have gaps between its marks, so its centre is a mean and needn't be a level. Weight in a distant band can pull a mark far out, and the centre too.", "Densities of states are of both spins, and are converged to about 5%, except beside narrow peaks and in dips. Those at the Fermi level are averaged over about 0.1 eV, so beside a steep edge they take in its tail.", "The rest of the states lies in shells that aren't named, such as most elements' outer s, or in no orbital, as between the atoms. Most metals' empty p shells aren't projected on, so their neighbours' counts and shares take in part of that weight.", "These states are calculated without spin–orbit coupling, which would split Sb 5p."], "values": {"filled_shells": {"Ti 3d": {"electrons_per_atom": 2.9, "centre_eV": -2.64, "lower_mark_eV": null, "upper_mark_eV": -0.4}, "V 3d": {"electrons_per_atom": 3.9, "centre_eV": -2.37, "lower_mark_eV": -6.1, "upper_mark_eV": -0.4}, "C 2p": {"electrons_per_atom": 3.4, "centre_eV": -3.78, "lower_mark_eV": -5.3, "upper_mark_eV": -2.7}, "Sb 5s": {"electrons_per_atom": 1.6, "centre_eV": -10.11, "lower_mark_eV": -12.6, "upper_mark_eV": -5.4}, "Sb 5p": {"electrons_per_atom": 3.5, "centre_eV": -3.92, "lower_mark_eV": null, "upper_mark_eV": -1.2}}, "states_at_the_fermi_level_per_eV_per_atom": 0.43, "mean_states_per_eV_per_atom_in_ranges_from_the_fermi_level": {"−1.5 to 0 eV": 0.46, "−0.3 to 0 eV": 0.46, "0 to 0.3 eV": 0.56, "0 to 1.5 eV": 0.76}, "shares_at_the_fermi_level_percent": {"Ti 3d": 60, "V 3d": 18, "Sb 5p": 15, "C 2p": 4, "Sb 5s": 1, "the rest": 3}, "states_at_the_fermi_level_per_eV_per_atom_of_its_element": {"Ti 3d": 0.68, "V 3d": 0.6, "C 2p": 0.066, "Sb 5s": 0.022, "Sb 5p": 0.25}}, "structure": {"cell": {"a": 3.234, "c": 12.841}, "sites": [["Ti", "1a", 0, 0, 0], ["Ti", "1a", 0, 0, 0.3449], ["Ti", "1b", "1/3", "2/3", 0.514], ["V", "1b", "1/3", "2/3", 0.8436], ["C", "1c", "2/3", "1/3", 0.4291], ["C", "1c", "2/3", "1/3", 0.9181], ["Sb", "1a", 0, 0, 0.6851], ["Sb", "1b", "1/3", "2/3", 0.1733]], "relaxed_in": "r²SCAN", "starting_structure": "a calculated one, made by putting other elements into a structure from the Materials Project or the Crystallography Open Database and relaxing it with the learned potential PET-OMat"}, "ground_state": {"method": "r²SCAN", "program": "our DFT code", "energy_above_hull_meV_per_atom": 32, "magnetic_order": "none"}, "notes_on_the_results": {"notes": ["Part of Ti 3d lies far down, among the s bands, which pull its lower mark down to −7.0 eV, so that isn't given as a value.", "Part of Sb 5p lies far down, among the s bands, which pull its lower mark down to −7.7 eV, so that isn't given as a value.", "Within 1.5 eV of the Fermi level the density of states, per eV and atom and averaged over about 0.1 eV, is highest (1.07) at +1.05 eV. Within 1.5 eV of the Fermi level it is lowest (0.28) at −1.25 eV."]}, "run_times": {"this_property": ["Our DFT code, r²SCAN single point with density of states (8 atoms, 507 k-points, 2,645-point k-mesh for the density of states): 21 s on 16 vCPUs (AMD EPYC)."]}}